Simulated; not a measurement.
{"film": "amorphous In–Ga–Zn oxide (In:Ga:Zn = 3:1:1)", "defect": "an oxygen vacancy", "method": "Plane-wave PAW DFT in VASP 6.6.1, with the potentials In_d, Ga_d_GW, Zn, O and H, at 450 eV, in a periodic amorphous cell of about 72 metal atoms, made self-consistent at the one k-point (¼, ¼, ¼). Each run begins with a rough one in PBEsol, which in a charged cell gives a BRMIX warning, as it starts from neutral atoms. Every run is a single point at a structure that r²SCAN relaxed in our DFT code, in a cell that a learned potential had quenched. A defect's structure is a minimum from a search about one site. It needn't be the lowest there, nor its charge the stable one. The cell has one defect for about 100 O, and a uniform background cancels any charge. Its O are matched to the perfect film's by the least movement, which also names any vacant site, and a distance from the defect is from the nearest of that site and its H. The O K edge is the absorption of X-rays by one O's 1s electron, in the dipole approximation, as the mean of three polarisations. The cell is made self-consistent, without spin, with a whole 1s electron or half of one taken from that O and from the cell, in the meta-GGA r²SCAN or LAK. With that density held, the empty levels are found at four special k-points. A line's energy is its level, plus the cost in total energy of the whole hole in the same functional, plus one constant for each method, which puts crystalline ZnO's highest peak at 537.6 eV, the median of seven published spectra, which span 1.1 eV. Lines are Gaussians, 1 eV wide at half height, and there are no vibrations or excitations of a second electron. Everything is for 528 to 548 eV. The edge is where the cross-section first reaches 0.25 Mb, the mean energy is weighted by it, and a peak is a maximum that stands out by 3% of the highest. An initial-state shift is the depth of r²SCAN's 1s level with no hole, less the mean in the perfect cell. For that, the levels of the half of the atoms that lie furthest from the defect are aligned with the perfect cell's. The O is the hydroxyl's, or at a vacancy the one within 4 Å whose level the vacancy changes most, up or down. It's compared with the O at the same site of the perfect film. A film's spectrum would be the mean over all its O. In, Ga and Zn count as bonded to O within 2.65, 2.35 and 2.5 Å, and to H within 2.45, 2.2 and 2.25, and H to O within 1.3.", "film's_making": "The film is modelled by 8 cubic, periodic and stoichiometric cells of 168 atoms, with no surface and no hydrogen of their own. A learned potential cooled each from a melt, at 10 K/ps from 1,900 to 700 K, at no pressure. r²SCAN relaxed the cells to zero pressure, though a cube keeps a shear stress of about 1 GPa, and aged them: it put a vacancy (neutral, and +2) or a proton at each O, or a hydride beside each metal atom, relaxed, undid that and relaxed again, and kept any form that was over 0.04 eV lower with no O–O or metal–metal bond. A wider search can still find lower ones. A sputtered or ALD film isn't made so, and its structure may differ.", "known_errors": "At three sites in r²SCAN with a whole hole, a 3×3×3 mesh in place of the four k-points changed the cross-section by 1% on average, and moved the edge and peaks by at most 0.1 eV, though a faint peak can come or go. No larger cell was tried, and no second code has repeated a spectrum.", "lab_check": "Six measured peaks of crystalline β-Ga₂O₃, In₂O₃ and Mg(OH)₂ were compared with our nearest ones. On the scale that we had fixed beforehand, from the highest peaks of ZnO and MgO, r²SCAN's with a whole hole were 1.0 eV off on average, or 30% of the peaks' spacing, which misses our bar of 15%. That matched different peaks of MgO, so after seeing the spectra we set the scale here on ZnO alone. On it the miss is 0.5 eV (15%) with a whole hole in either functional, which is no fresh test. Half a hole does as well on the oxides, but gives no separate first peak in the hydroxide. The heights weren't checked, and we found no measured spectrum of a film like these or of a defect.", "series": "O K edges: oxygen vacancies in amorphous In–Ga–Zn oxide (In:Ga:Zn = 3:1:1)", "cell": {"name": "cell 2, site 72", "atoms_with_no_defect": "In42 Ga14 Zn14 O98", "side_Å": 12.91, "film's_density_g/cm³": 6.27}, "charge": "0", "metals_about_the_vacant_site_in_the_perfect_film": "In2Zn", "atoms_within_4_Å_of_the_defect_or_described_below,_by_their_numbers_in_this_cell,_xyz_in_Å": "the vacant site: 0.00 0.00 0.00; In 1: 1.49 0.28 1.33; Zn 59: 0.68 1.43 -1.36; O 118: 0.28 -2.15 0.22; O 126: 0.41 -0.22 -2.50; O 150: -2.35 -0.75 -0.82; In 7: -0.77 -1.81 -1.74; In 12: -2.31 -0.45 1.30; O 127: -0.74 0.08 2.64; O 113: -1.92 2.21 -0.58; O 141: 3.20 0.09 -0.01; O 123: 1.28 2.33 2.04; O 111: 0.81 3.30 -0.46; Ga 51: -2.94 0.98 -1.47; O 104: -1.91 -2.43 2.12; In 32: 1.78 -3.29 -0.72; O 135: 2.48 2.03 -2.12; Ga 52: 0.11 3.68 1.24; O 71: -0.05 2.48 -3.01; Zn 63: -0.88 0.80 -3.73; Ga 54: -0.81 1.76 3.48", "about_this_form": ["In r²SCAN this form's highest filled level lies over the conduction edge or within 0.3 eV of it, so in a larger cell the band may take its electrons."], "O": "atom 127", "is": "the most changed O within 4 Å", "neighbours_(and_how_many_O_each_metal_has)": "Ga at 1.88 Å (4 O), In at 2.13 Å (5 O), In at 2.20 Å (5 O), In at 2.59 Å (4 O)", "from_the_defect_Å": 2.74, "in_the_perfect_film": "Ga at 1.87 Å (5 O), In at 2.13 Å (5 O), In at 2.16 Å (6 O), In at 2.51 Å (6 O)", "moved_from_there_Å": 0.16, "initial-state_shift_in_r²SCAN_eV": 1.07, "of_which_the_change_from_the_perfect_film_eV": 0.3, "absorption_in_the_perfect_film": {"cross-section_in_Mb_at_every_0.5_eV_from_528_eV": {"r²SCAN, whole hole": "0.00 0.00 0.00 0.00 0.00 0.00 0.02 0.06 0.18 0.42 0.80 1.04 1.07 1.03 0.93 0.83 0.76 0.71 0.71 0.69 0.72 0.73 0.67 0.60 0.53 0.47 0.43 0.41 0.41 0.38 0.33 0.30 0.31 0.32 0.32 0.32 0.36 0.36 0.32 0.28 0.27", "r²SCAN, half a hole": "0.00 0.00 0.00 0.00 0.00 0.01 0.05 0.12 0.24 0.45 0.74 0.99 1.07 0.95 0.86 0.92 0.99 0.95 0.89 0.89 0.95 0.93 0.84 0.73 0.65 0.60 0.58 0.58 0.55 0.46 0.40 0.38 0.38 0.37 0.36 0.41 0.42 0.38 0.33 0.30 0.30", "LAK, whole hole": "0.00 0.00 0.00 0.00 0.00 0.00 0.02 0.07 0.18 0.44 0.81 1.04 1.06 1.01 0.93 0.83 0.73 0.68 0.68 0.65 0.66 0.68 0.64 0.58 0.51 0.46 0.42 0.40 0.39 0.37 0.33 0.31 0.30 0.32 0.32 0.32 0.35 0.35 0.31 0.28 0.27"}, "peaks_in_eV_(and_Mb)": {"r²SCAN, whole hole": "533.9 (1.07), 538.3 (0.73), 546.2 (0.37)", "r²SCAN, half a hole": "533.9 (1.08), 536.0 (0.99), 538.1 (0.95), 545.8 (0.42)", "LAK, whole hole": "533.8 (1.06), 538.4 (0.68), 546.2 (0.36)"}, "edge_eV": {"r²SCAN, whole hole": 532.19, "r²SCAN, half a hole": 532.04, "LAK, whole hole": 532.17}, "mean_energy_eV": {"r²SCAN, whole hole": 538.34, "r²SCAN, half a hole": 538.53, "LAK, whole hole": 538.31}}, "absorption_with_the_defect": {"cross-section_in_Mb_at_every_0.5_eV_from_528_eV": {"r²SCAN, whole hole": "0.00 0.00 0.00 0.00 0.00 0.00 0.04 0.19 0.38 0.58 0.81 0.97 1.05 1.08 1.06 0.98 0.84 0.73 0.67 0.64 0.67 0.67 0.61 0.48 0.40 0.39 0.38 0.35 0.35 0.33 0.28 0.25 0.26 0.29 0.32 0.34 0.33 0.32 0.33 0.36 0.35", "r²SCAN, half a hole": "0.00 0.00 0.00 0.00 0.00 0.04 0.15 0.28 0.44 0.60 0.80 0.97 1.00 1.01 1.11 1.18 1.08 0.97 0.88 0.88 0.91 0.89 0.74 0.59 0.54 0.51 0.47 0.46 0.43 0.36 0.31 0.31 0.33 0.36 0.38 0.37 0.35 0.36 0.38 0.37 0.39", "LAK, whole hole": "0.00 0.00 0.00 0.00 0.00 0.00 0.05 0.21 0.39 0.58 0.80 0.96 1.03 1.06 1.05 0.96 0.80 0.69 0.62 0.60 0.63 0.63 0.58 0.47 0.39 0.38 0.37 0.34 0.34 0.32 0.28 0.25 0.25 0.28 0.31 0.34 0.33 0.31 0.33 0.36 0.36"}, "peaks_in_eV_(and_Mb)": {"r²SCAN, whole hole": "534.5 (1.08), 538.2 (0.67)", "r²SCAN, half a hole": "535.4 (1.18), 538.2 (0.92), 545.1 (0.39)", "LAK, whole hole": "534.6 (1.06), 538.2 (0.63), 545.6 (0.34)"}, "edge_eV": {"r²SCAN, whole hole": 531.66, "r²SCAN, half a hole": 531.38, "LAK, whole hole": 531.61}, "mean_energy_eV": {"r²SCAN, whole hole": 538.03, "r²SCAN, half a hole": 538.12, "LAK, whole hole": 538.02}}, "change_from_the_perfect_film_eV": {"edge": {"r²SCAN, whole hole": -0.53, "r²SCAN, half a hole": -0.65, "LAK, whole hole": -0.55}, "mean energy": {"r²SCAN, whole hole": -0.31, "r²SCAN, half a hole": -0.41, "LAK, whole hole": -0.3}}, "run_times": ["r²SCAN ground state, with core levels and field gradients, in VASP, 2 runs (167 to 168 atoms): 575 to 664 s each on 16 vCPUs (AMD EPYC, Intel Xeon).", "r²SCAN single point with a core hole, and its absorption at that density, in VASP, 2 runs (167 to 168 atoms): 1,963 to 2,008 s each on 16 vCPUs (Intel Xeon).", "r²SCAN single point with half a core hole, and its absorption at that density, in VASP, 2 runs (167 to 168 atoms): 2,151 to 2,364 s each on 16 vCPUs (AMD EPYC).", "LAK single point with a core hole, and its absorption at that density, in VASP, 2 runs (167 to 168 atoms): 2,121 to 2,153 s each on 16 vCPUs (Intel Xeon).", "LAK ground state, with core levels and field gradients, in VASP, 2 runs (167 to 168 atoms): 670 to 1,365 s each on 16 vCPUs (AMD EPYC, Intel Xeon)."]}